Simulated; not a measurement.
{"formula": "Y2PtAu", "space_group": "Amm2", "property": "Mössbauer parameters", "of": {"nucleus": "197Au"}, "method": {"name": "r²SCAN", "program": "dft", "known_error": "Those of linear gold(I) were 11 to 38% too small, and those of square-planar gold(III) up to 1.9 mm/s off, most of all where the measured one is near zero."}, "notes": ["Spin–orbit coupling is left out, which can move the gradients at and beside Pt and Au. In our tests it moved some heavy elements' by next to nothing, and Bi's in Bi₂Se₃ by over half.", "Where the asymmetry is near 1, the signs and Vzz's axis say little.", "The line was fitted to shifts from −1.47 to +2.45 mm/s, so one outside that range may be further off."], "caution": "The crystal's structure or ground state is in some doubt; see the notes after the results.", "structure": {"cell": {"a": 4.563, "b": 3.78, "c": 10.643}, "sites": [["Y", "2a", 0, 0, 0], ["Y", "2b", 0.5, 0, 0.2758], ["Pt", "2a", 0, 0, 0.7264], ["Au", "2b", 0.5, 0, 0.5524]], "relaxed_in": "r²SCAN", "starting_structure": "a calculated one from the Alexandria database"}, "values": {"sites": {"Au": {"isomer_shift_mm_per_s": null, "quadrupole_splitting_mm_per_s": -2.01, "Vzz_1e21_V_per_m2": -17.0, "asymmetry": 0.85, "Vzz_axis": "along a"}}}, "ground_state": {"method": "r²SCAN", "program": "dft", "energy_above_hull_meV_per_atom": 10, "magnetic_order": "none"}, "notes_on_the_results": {"notes": ["The parameters are for atoms at rest. Velocities are for the γ ray of 77.3 keV. The splitting has the sign of eQVzz, for the ground level's tabulated quadrupole moment Q of +547 mb (Stone, IAEA, INDC(NDS)-0833, 2021).", "At Au the isomer shift comes out as +7.02 mm/s.", "By Löwdin's projections in the DFT code, Au's d orbitals hold 9.57 electrons, and dxy + dx²−y² − (dxz + dyz)/2 − dz² is +0.01, with z along the axis of Vzz. These counts move charge from anions to cations, so they compare only between sites with like neighbours, and to about 0.03 electron. A positive imbalance makes Vzz more positive, but uneven p orbitals, which aren't counted, often outweigh it.", "The isomer shift is against a source in Pt, from the density at the nucleus by a straight line that is fitted to the measured shifts of 12 sites. It misses those by nearly a fifth of their range, so the shift isn't given as a value.", "The remaining notes are on the crystal's structure and ground state.", "The crystal lies 10 meV per atom above another structure of this formula, one from Alexandria in space group P2_1/m."]}, "run_times": {"this_property": ["r²SCAN single point with electric field gradients (4 atoms, 11,232 k-points): 41 s on 16 vCPUs (Intel Xeon).", "r²SCAN single point with electric field gradients on a coarser k-mesh as a check (4 atoms, 4,374 k-points): 1.8 min on 4 vCPUs (Intel Xeon).", "r²SCAN single point (4 atoms, 2,352 k-points): 71 s on 4 vCPUs (Intel Xeon).", "Together these used 23 vCPU-minutes."]}}